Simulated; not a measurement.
{"formula": "AgRhF6", "space_group": "P2_1/c", "property": "Bader charges", "method": {"name": "r²SCAN, with Bader's analysis of the density", "program": "our DFT code", "known_error": "In our tests on over 100 crystals, our DFT code's and VASP's mean charges of an element differed by 0.01 e in the median, and by about 0.3 e at most, in perchlorates, where our DFT code's match a calculation with all the electrons."}, "notes": ["A Bader charge is not an oxidation state: in a salt it's usually smaller, and in an alloy it also counts how the atoms share the space.", "Our own script averages the atoms' charges, and gives any maximum of the density on a bond between two like atoms of a non-metal or metalloid to those atoms.", "The remaining notes are on the crystal's structure and ground state.", "r²SCAN can choose the wrong magnetic order, or give one to a crystal that really has none."], "caution": "The crystal's structure or ground state is in some doubt; see the notes after the results.", "values": {"mean_charges_e": {"Ag": 1.25, "Rh": 2.09, "F": -0.56}, "mean_basin_volumes_Å3": {"Ag": 16.0, "Rh": 10.3, "F": 14.0}}, "structure": {"cell": {"a": 4.96, "b": 5.581, "c": 9.525, "beta": 122.36}, "sites": [["Ag", "2a", 0, 0, 0], ["Rh", "2d", 0.5, 0, 0.5], ["F", "4e", 0.1107, 0.1604, 0.4298], ["F", "4e", 0.274, 0.6981, 0.4236], ["F", "4e", 0.4373, 0.0515, 0.2895]], "relaxed_in": "r²SCAN", "starting_structure": "a calculated one from the Alexandria database"}, "ground_state": {"method": "r²SCAN", "program": "our DFT code", "energy_above_hull_meV_per_atom": 7, "magnetic_order": "ferromagnetic"}, "notes_on_the_results": {"notes": ["The remaining notes are on the crystal's structure and ground state.", "The crystal lies 7 meV per atom above another structure of this formula, one from Alexandria in space group P-1.", "Without a U, the gap in r²SCAN of a compound with moments on an open d shell can be several times too narrow.", "The ground state leaves out spin–orbit coupling, which is strong on Rh, and can change or remove the moments, and with them the order and any gap."]}, "run_times": {"this_property": ["Our DFT code, r²SCAN single point with Bader charges (16 atoms, 200 k-points, spin-polarised): 29 s on 16 vCPUs (AMD EPYC)."]}}